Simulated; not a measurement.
{"formula": "SrCaPd2Al4", "space_group": "Amm2", "property": "relaxed structure and formation energy", "method": {"name": "r²SCAN", "program": "dft", "known_error": "On alloys and other crystals with few anions or none in our tests, it missed measured formation enthalpies by 0.05 eV per atom and volumes by 1.5% on average. Its competing phases and elements may have used any of our builds. Put on one zero, their energies agreed within 0.13 meV per atom in nine of ten, but about one magnetic run in fifty ended in another state."}, "notes": ["A learned potential took the relaxation's first steps, and DFT finished it. No distortion of lower symmetry was looked for, except any that an order of spins or orbitals brings, so the crystal may be unstable against one.", "The hull is built from a list of measured and predicted phases of these elements, in the same method. Most of those were relaxed by a learned potential and then loosely by DFT, which in a few left the potential's cell as it was.", "In our tests the cohesive energies of 22 transition metals missed by 0.4 eV per atom on average, and a compound carries its elements' errors in proportion.", "The states at the Fermi level are averaged over about 0.1 eV.", "A label such as Pd1 counts that element's sites, in the structure's order.", "The formation energy is relative to fcc Sr (ferromagnetic in r²SCAN, unlike the real metal; the moments lower that metal by about 8 meV per Sr atom), fcc Ca, fcc Pd (ferromagnetic in r²SCAN, unlike the real metal; the moments lower that metal by about 10 meV per Pd atom) and fcc Al.", "Our list of phases has no other structure of this formula, so none was compared."], "values": {"formation_energy_eV_per_atom": -0.672, "energy_above_hull_meV_per_atom": 12, "cohesive_energy_eV_per_atom": 3.98, "band_gap_eV": 0.0, "states_at_fermi_level_per_eV_per_atom": 0.41, "unenhanced_sommerfeld_coefficient_mJ_per_K2_per_mol_of_atoms": 0.97, "density_g_per_cm3": 4.36, "volume_Å3_per_atom": 21.37, "magnetic_order": "none", "dimensions_of_bonding": 3, "is_polar": true, "nearest_neighbours_Å": {"Pd–Al": 2.54, "Ca–Pd": 2.97, "Sr–Pd": 2.98}, "neighbours": {"Sr": "3 Pd (1 at 2.98 and 2 at 3.27 Å), 10 Al (2 at 3.35, 4 at 3.43 and 4 at 3.54 Å) and 2 Ca at 3.85 Å", "Ca": "3 Pd (1 at 2.97 and 2 at 3.28 Å), 10 Al (2 at 3.30, 4 at 3.38 and 4 at 3.54 Å) and 2 Sr at 3.85 Å", "Pd1": "6 Al (2 at 2.56 and 4 at 2.61 Å) and 3 Sr (1 at 2.98 and 2 at 3.27 Å)", "Pd2": "6 Al (2 at 2.54 and 4 at 2.57 Å) and 3 Ca (1 at 2.97 and 2 at 3.28 Å)", "Al1": "3 Pd (1 at 2.54 and 2 at 2.61 Å), 3 Al (2 at 2.82 and 1 at 2.85 Å), 3 Sr (1 at 3.35 and 2 at 3.54 Å) and 2 Ca at 3.38 Å", "Al2": "3 Pd (1 at 2.56 and 2 at 2.57 Å), 3 Al (1 at 2.76 and 2 at 2.82 Å), 3 Ca (1 at 3.30 and 2 at 3.54 Å) and 2 Sr at 3.43 Å"}, "lowest_mixture_of_other_formulas": [{"formula": "CaPdAl2", "space_group": "Cmcm", "share_of_atoms": 0.5, "formation_energy_eV_per_atom": -0.702, "structure_is_by_analogy": true}, {"formula": "SrPdAl2", "space_group": "Cmcm", "share_of_atoms": 0.5, "formation_energy_eV_per_atom": -0.665, "structure_is_by_analogy": true}], "energy_above_that_mixture_meV_per_atom": 12}, "structure": {"cell": {"a": 7.379, "b": 4.231, "c": 10.954}, "sites": [["Sr", "2a", 0, 0, 0], ["Ca", "2b", 0.5, 0, 0.0995], ["Pd", "2a", 0, 0, 0.2722], ["Pd", "2b", 0.5, 0, 0.8285], ["Al", "4c", 0.1934, 0, 0.7234], ["Al", "4c", 0.3132, 0, 0.3729]], "relaxed_in": "r²SCAN", "before_relaxation": {"source": "a calculated one from the Open Quantum Materials Database", "space_group": "Amm2", "cell": {"a": 7.363, "b": 4.258, "c": 10.722}, "sites": [["Sr", "2a", 0, 0, 0], ["Ca", "2b", 0.5, 0, 0.1091], ["Pd", "2a", 0, 0, 0.2755], ["Pd", "2b", 0.5, 0, 0.8348], ["Al", "4c", 0.1959, 0, 0.7196], ["Al", "4c", 0.3123, 0, 0.3872]]}}, "notes_on_the_results": {"notes": ["No moments survive from a start with parallel spins."]}, "run_times": {"relaxation_and_ground_state": ["The learned potential PET-MAD, first guess at the structure, which DFT may not use (8 atoms): 16 s on 4 vCPUs (AMD EPYC).", "r²SCAN single point, 4 runs (8 atoms): from 14 s (72 k-points, spin-polarised) to 27 s (240 k-points, spin-polarised, light settings) on 4 vCPUs (AMD EPYC), summing to 78 s.", "r²SCAN relaxation (8 atoms, 240 k-points, 5 steps): 9 s on 16 vCPUs (AMD EPYC).", "r²SCAN single point with band energies (8 atoms, 300 k-points, bands at 244 k-points): 12 s on 16 vCPUs (AMD EPYC).", "Together these used 12 vCPU-minutes."]}}